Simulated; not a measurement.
{"formula": "Ca2GaSbSe5", "space_group": "Cmc2_1", "property": "refractive index and optical absorption", "method": {"name": "r²SCAN+rVV10 by independent particles, moved to HSE06's gap, without excitons, local fields, phonons or spin–orbit coupling", "program": "dft", "known_error": "In our tests on 54 crystals with direct gaps over 1.2 eV, it missed the refractive index measured below the gap by 3% on average, while Abbe numbers were about a quarter too high, and absorption near the edge was often only half the measured."}, "notes": ["If p, d or f levels of Sb form a band edge, spin–orbit coupling mixes them, which can brighten a weak or forbidden transition, though not one that parity forbids, and can shrink the spread between polarisations.", "The onsets share the error of HSE06's gap. In our tests on 150 semiconductors to which it gave 1 to 4 eV, HSE06 missed the measured gap by 0.3 eV on average, and was up to about 1 eV too narrow in ionic ones.", "The remaining notes are on the crystal's structure and ground state.", "Without spin–orbit coupling, a narrow gap in r²SCAN+rVV10 of a compound of Sb, Te, Hg or Tl can be too wide as well as too narrow."], "caution": "Some of these results are doubtful; see the notes after them.", "structure": {"cell": {"a": 3.979, "b": 17.992, "c": 12.521}, "sites": [["Ca", "4a", 0, 0.1117, 0], ["Ca", "4a", 0, 0.124, 0.3552], ["Ga", "4a", 0, 0.4458, 0.2534], ["Sb", "4a", 0, 0.2074, 0.6519], ["Se", "4a", 0, 0.0332, 0.6443], ["Se", "4a", 0, 0.2839, 0.9967], ["Se", "4a", 0, 0.3193, 0.3225], ["Se", "4a", 0, 0.3543, 0.6759], ["Se", "4a", 0, 0.4915, 0.9184]], "relaxed_in": "r²SCAN+rVV10", "starting_structure": "a calculated one from the Alexandria database"}, "values": {"refractive_index_at_long_wavelengths": 2.99, "electronic_permittivity": 8.93, "refractive_index_at_589_nm": 3.55, "refractive_index_at_589_nm_by_polarisation": {"along a": 3.64, "along b": 3.4, "along c": 3.59}, "birefringence_at_long_wavelengths": 0.12, "birefringence_at_589_nm": 0.239, "abbe_number": null, "onset_of_direct_absorption_at_1_per_μm_eV": 2.07, "onset_above_band_gap_eV": 0.66, "onset_of_direct_absorption_at_10_per_μm_eV": 2.49, "direct_absorption_at_589_nm_per_μm": 1.2, "efficiency_of_an_ideal_solar_cell_0.5_μm_thick_by_direct_absorption_percent": 14.6}, "ground_state": {"method": "r²SCAN+rVV10", "program": "dft", "energy_above_hull_meV_per_atom": 43, "magnetic_order": "none"}, "notes_on_the_results": {"notes": ["Every transition is moved up by 0.39 eV, which makes the least direct gap 1.85 eV, as in HSE06. The band gap in HSE06 is 1.41 eV, and without phonons nothing is absorbed between the two.", "The transition across r²SCAN+rVV10's least direct gap, at Γ, is weak: its Kane energy 2|p|²/m is 0.93 eV, as a mean over polarisations (0.00 along a, 2.8 along b and 0.00 along c). The first transition at that point whose mean Kane energy is 1 eV or more lies 0.40 eV higher.", "Some polarisation reaches 1 per μm at 1.89 eV, and at 2.31 eV all of them do, a spread of 0.42 eV. By axis, it is first reached at 2.31 eV along a, 1.89 eV along b and 2.15 eV along c.", "Up to 9 eV, the mean ε₂, smoothed by 0.1 eV, has a peak of 14 at 4.5 eV.", "Light of 589 nm lies above the direct gap, so the index there is the real part of a complex one, which we haven't tested and which can change fast with the wavelength. The mean index rises by 0.5939 from 656 to 486 nm, for an Abbe number of 4.3, which doesn't count, since the crystal absorbs at or near those wavelengths.", "Sunlight (AM1.5G) offers 32.3 mA/cm² above the band gap of 1.41 eV, of which a film 500 nm thick on a mirror, with no reflection at its front, absorbs 14.5 by direct transitions. With only the radiative loss of a perfect absorber with that gap, a film's efficiency would be 14.6%. With so indirect a gap a real film also absorbs with a phonon's help, as silicon does, and could be far more efficient."]}, "run_times": {"this_property": ["HSE06 single point with band energies (18 atoms, 60 k-points, bands at 2 k-points): 39 s on 32 vCPUs (AMD EPYC).", "r²SCAN+rVV10 single point with independent-particle optics (18 atoms, 81 k-points, 230 bands, k·p interpolation between the k-points): 48 s on 16 vCPUs (AMD EPYC).", "r²SCAN+rVV10 single point with independent-particle optics (18 atoms, 81 k-points, 1 k-point for the optics, 47 empty bands): 36 s on 16 vCPUs (AMD EPYC).", "Together these used 43 vCPU-minutes."]}}